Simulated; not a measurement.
{"capacitor": "A film of wurtzite Al₀.₈₆Sc₀.₁₄N (0001), 8 cation planes thick, at the polar bulk's lattice, between N-ended NbN(111) electrodes", "model": "It's a periodic stack at 0 K, which starts as one domain with abrupt, coherent interfaces, though the search may move their outermost anions. One slab of the electrode joins the film's top to the next image's bottom, which shorts the capacitor. The cell's area is 60.9 Å², each plane has 7 of the film's cations, and the electrodes are strained onto it. The alloy is one ordered arrangement, with the same composition in every layer, and its rarer cations in zigzag chains of neighbours across the film, so its gap can differ from a random alloy's. Unless a change is named, the film starts stoichiometric, in whole bilayers. Polarisation is counted from the flat, layered form's, so it points to the metal-polar face.", "method": "Plane-wave PAW DFT in VASP 6.6.1 at 520 eV, with 4 irreducible k-points, Gaussian smearing of 0.15 eV and no spin. For each face the learned potential PET-MAD proposed structures, from a basin-hopping search of the registry and the outermost atoms' places, at one orientation of the electrode. Where it found several low ones, they were ranked by three DFT steps each, in a film of 6 cation planes whose middle was held as in the bulk. The whole stack's atoms and its third cell vector were then relaxed in r²SCAN+rVV10, with PET-MAD proposing the steps. Every other method is a single point on that structure. A barrier is the distance from the Fermi level to the film's band edge, extrapolated to its outermost cations along the straight line of the electrostatic potential at its middle's atoms, whose slope is the field. In a polar (001) fluorite that line is fitted with a tail from each face, which falls to 31% a plane, so its field is the one that the middle would have without the faces' distortions. r²SCAN+rVV10's edges are those of a crystal that repeats the film's middle, on a Γ-centred mesh and without spin–orbit coupling. Each other method's edges are those, moved by its difference from r²SCAN+rVV10 in the bulk. r²SCAN+rVV10, PBEsol, LDA and RPBE, whose gaps are too small, are each self-consistent in the whole stack, as is TASK, whose gap is wider. The values with HSE06's edges keep r²SCAN+rVV10's potential and Fermi level in the stack. The polarisation is the Berry phase of the crystal that repeats the middle, and the displacement field adds the electrons' response to the film's field, by PBEsol's optical permittivity. A layer's offset is null where it lacks a fifth or more of the bulk's anions. A contact is a pair within 1.2 times the sum of its covalent radii, and isn't a bond where anions lie between two metals.", "known_errors": "These ideal interfaces miss our marks against measured ones, which are rough, oxidised and full of defects. Our 52 barriers with HSE06's edges are a mean of 0.6 eV (28%) off, counting three that we couldn't calculate as wholly wrong, and their changes between electrodes 0.47 eV (94%), with 71% of signs right. In GaN the Fermi level always came out too near the valence band, by up to 1.2 eV. In our own tests, HSE06 in the whole stack differed from its edges alone by a mean of 0.15 eV, and by up to 0.7 (25%). An electrode twice as thick moved two stacks' barriers by up to 0.07 eV (3%), and Quantum ESPRESSO matched VASP's PBEsol barriers to a mean of 0.01 eV (under 1%). The barriers' changes on switching also miss our mark. Eight are a mean of 0.7 eV (130%) from measured ones, which is worse than guessing no change. SrRuO₃'s screening length on BaTiO₃ is 2.1 and 3.4 times two measured ones. An electrode twice as thick moved two stacks' changes by 0.05 eV (14 and 10%). Faces of nearly the same energy can have very different barriers, and the search can miss a lower one. Between HfO₂, Hf₀.₅Zr₀.₅O₂ and ZrO₂ on one electrode, beyond the usual shift between those films, 30% of the barriers differed by over 0.25 eV (14% of their mean), and the worst by 2.5 eV, which can reverse the change on switching. So such a difference may come from the face that was found, and not from the film or electrode.", "doubts": ["Some of these results are doubtful; see the notes after them."], "the_film's_bulk": {"lattice": "stress-free", "atoms_in_its_cell": 28, "that_cell's_r²SCAN+rVV10_edges_A": [8.374, 8.395, 4.972], "angles_deg": [90.0, 90.0, 120.0], "gaps_eV": {"r²SCAN+rVV10": 3.91, "PBEsol": 3.4, "LDA": 3.35, "RPBE": 3.53, "TASK": 4.55, "HSE06": 4.85}, "the_polar_phase's_r²SCAN+rVV10_polarisation_across_the_film_uC_per_cm2": 123.4, "its_PBEsol_optical_permittivity": 5.12}, "the_electrodes": {"crystal": "rock-salt NbN", "face": "N-ended NbN(111)", "r²SCAN+rVV10_bulk_a_b_c_A": [4.403, 4.403, 4.403], "principal_strains_to_fit_the_film_percent": [1.9, 1.6], "atomic_planes": 7, "atoms_in_its_first_plane": {"N": 7}}, "on_switching": {"about": "The downward state is the upward one inverted. Each polarity has its own lowest interfaces, so these include any change in their bonding or registry, which a real electrode may not follow. The effective screening length is ε₀ times the barrier's change over the displacement field's, and is negative where that bonding outweighs the imperfect screening.", "either_electrode": {"electron_barrier_with_the_polarisation_pointing_away_less_towards_it_eV": {"the_methods_agree_in_sign": "yes"}}}, "polarised_upwards": {"outcome": "It stays polar, with 97% of the bulk's polarisation across its middle.", "between_the_outermost_cation_planes_A": 17.54, "barriers_at_the_bottom_and_top_eV": {"HSE06's edges on r²SCAN+rVV10's line-up": {"for_electrons": [3.41, 2.83], "for_holes": [1.16, 1.74]}, "r²SCAN+rVV10": {"for_electrons": [3.09, 2.51], "for_holes": [0.55, 1.13]}, "PBEsol": {"for_electrons": [2.72, 2.17], "for_holes": [0.41, 0.96]}, "LDA": {"for_electrons": [2.69, 2.13], "for_holes": [0.39, 0.95]}, "RPBE": {"for_electrons": [2.83, 2.26], "for_holes": [0.43, 0.99]}, "TASK": {"for_electrons": [3.58, 3.0], "for_holes": [0.7, 1.28]}, "PBEsol_on_a_finer_k-mesh": {"for_electrons": [2.71, 2.16], "for_holes": [0.42, 0.96]}}, "r²SCAN+rVV10_in_the_middle": {"upward_polarisation_of_its_structure_at_no_field_uC_per_cm2": 119.7, "upward_displacement_field_uC_per_cm2": 118.2, "strain_across_the_film_percent": -0.3}, "r²SCAN+rVV10_cation_planes_from_the_bottom": {"height_A": [0.0, 2.64, 5.11, 7.6, 10.08, 12.55, 15.02, 17.54], "cations'_offset_above_their_layer's_anions_A": [0.47, 0.52, 0.54, 0.54, 0.54, 0.54, 0.54, 0.58], "that_offset_in_the_bulk_A": [0.56, 0.56, 0.56, 0.56, 0.56, 0.56, 0.56, 0.56], "states_at_the_Fermi_level_per_eV_and_cation": [0.00048, 3.8e-05, 1.3e-05, 5e-06, 2.7e-05, 8.4e-05, 0.00067, 0.0032], "cations'_mean_Bader_charge_e": [2.32, 2.32, 2.32, 2.32, 2.32, 2.32, 2.32, 2.32]}, "r²SCAN+rVV10_interfaces": {"bottom": {"outermost_cations_to_the_electrode's_first_plane_A": 3.16, "that_plane's_buckling_A": 0.38, "outermost_non-metals'_heights_beyond_those_cations_A": {"N": [0.1, 0.32, 0.47, 0.54, 0.56, 0.6, 0.67]}, "contacts_from_the_film_to_the_electrode": [{"pair": "N–Nb", "per_nm2": 8.2, "shortest_and_mean_A": [2.01, 2.11]}, {"pair": "Sc–N", "per_nm2": 3.3, "shortest_and_mean_A": [2.43, 2.5]}, {"pair": "Al–Nb", "per_nm2": 9.9, "shortest_and_mean_A": [2.58, 3.05]}, {"pair": "Sc–Nb", "per_nm2": 4.9, "shortest_and_mean_A": [3.12, 3.29]}], "the_film_is_reconstructed_here": "Its outermost cations lie up to 1.2 Å from the bulk's sites.", "this_face_has_reacted": "The electrode took 2 of the film's N in each cell, against 7 of its cations in a plane.", "Bader_charge_of_the_electrode's_nearer_half_e_per_nm2": 2.31, "outermost_non-metals'_mean_Bader_charges_e": {"N": -2.1}, "search": "PET-MAD relaxed 192 structures, and DFT tried 4. In J/m² over the chosen one they had 0.00, 0.01, 0.04, 0.01 in r²SCAN+rVV10, roughly, and 0.00, 0.04, 0.04, 0.04 on PET-MAD."}, "top": {"outermost_cations_to_the_electrode's_first_plane_A": 1.89, "that_plane's_buckling_A": 0.29, "outermost_non-metals'_heights_beyond_those_cations_A": {"N": [-0.63, -0.61, -0.6, -0.59, -0.58, -0.57, -0.45]}, "contacts_from_the_film_to_the_electrode": [{"pair": "Al–N", "per_nm2": 8.2, "shortest_and_mean_A": [1.95, 2.04]}, {"pair": "Sc–N", "per_nm2": 3.3, "shortest_and_mean_A": [2.34, 2.37]}, {"pair": "Al–Nb", "per_nm2": 11.5, "shortest_and_mean_A": [3.06, 3.25]}, {"pair": "Sc–Nb", "per_nm2": 4.9, "shortest_and_mean_A": [3.26, 3.4]}], "Bader_charge_of_the_electrode's_nearer_half_e_per_nm2": -5.1, "outermost_non-metals'_mean_Bader_charges_e": {"N": -2.29}, "search": "PET-MAD relaxed 192 structures, and DFT tried 4. In J/m² over the chosen one they had 0.00, 0.07, 0.02, 0.41 in r²SCAN+rVV10, roughly, and 0.00, 0.01, 0.01, 0.31 on PET-MAD."}}, "r²SCAN+rVV10_structure": {"formula": "N84Sc8Al48Nb21", "cell_A": [[8.374, 0.0, 0.0], [-4.201, 7.268, 0.0], [2.965, 0.026, 29.811]], "only_these_atoms_are_printed": "those from 0.7 Å inside the outermost cations' planes to 3.7 Å outside", "atoms_x_y_z_A": "N 5.93 0.26 -3.35; N 3.35 2.53 -3.24; N -1.38 6.81 -3.19; N 4.38 5.60 -3.19; N 0.03 4.61 -3.12; N 0.42 1.27 -3.10; N 6.12 3.27 -2.97; Nb 0.39 6.42 -2.53; Nb -0.35 2.76 -2.16; Nb 4.32 3.76 -2.14; Sc -3.98 7.14 -1.12; N 7.21 1.62 -0.67; N 3.59 5.19 -0.60; N 1.03 3.39 -0.56; N 0.65 6.57 -0.54; N 4.26 2.54 -0.47; N -1.80 4.49 -0.32; N 1.89 0.34 -0.10; Al 5.45 1.11 0.03; Al 1.82 5.08 0.06; Al 2.39 2.11 0.09; Al -1.17 6.18 0.19; Al -0.65 3.18 0.37; Al 4.87 4.20 0.39; N 2.36 2.21 16.91; N 5.33 1.04 16.93; N 1.81 5.13 16.94; N -1.04 6.20 16.95; N -0.64 3.13 16.96; N 4.85 4.13 16.97; N 3.99 7.23 17.09; Al 4.14 2.39 17.39; Al 1.12 3.48 17.49; Al 0.74 6.56 17.51; Al -1.75 4.56 17.53; Al 3.57 5.42 17.54; Al 7.05 1.47 17.56; Sc 1.83 0.37 17.76; N 3.32 1.40 19.32; N 1.43 6.54 19.37; N 6.30 2.36 19.39; N 0.89 3.48 19.43; N -1.67 5.36 19.43; N 3.80 4.68 19.44; N 0.38 0.37 19.60; Nb 4.40 2.63 20.43; Nb -3.34 6.00 20.43; Nb 2.04 4.75 20.47; Nb -0.98 3.79 20.53; Nb 6.71 0.64 20.58; Nb -0.18 6.99 20.61; Nb 1.58 1.83 20.66"}}, "notes_on_the_results": {"doubts": ["In this stack, the bottom electrode's planes 1 and 2, counted from the film, rearranged, with atoms up to 1.2 Å (rms) from its crystal's sites.", "In this stack, the bottom face reacted in the search and isn't abrupt, as the electrode took 2 of the film's N in each cell, against 7 of its cations in a plane."]}, "run_times": ["r²SCAN+rVV10 relaxation of the film's bulk crystal in VASP (28 atoms): 7,406 s on 32 vCPUs (AMD EPYC).", "r²SCAN+rVV10, PBEsol, LDA, RPBE, TASK band edges of the film's bulk crystal in VASP (28 atoms): 233 s on 32 vCPUs (AMD EPYC).", "HSE06 band edges of the film's bulk crystal in VASP (28 atoms): 884 s on 32 vCPUs (AMD EPYC).", "r²SCAN+rVV10 Berry phases and PBEsol optical permittivity of the film's bulk crystal in VASP (28 atoms): 1,209 s on 32 vCPUs (AMD EPYC).", "r²SCAN+rVV10 relaxation of an electrode's bulk crystal in VASP (8 atoms): 891 s on 16 vCPUs (AMD EPYC).", "search for an interface's structure with the learned potential PET-MAD, 2 runs (105 atoms): 331 to 665 s each on 32 vCPUs (AMD EPYC, Intel Xeon).", "first relaxation of a capacitor with the learned potential PET-MAD, 8 runs (133 to 161 atoms): 14 to 69 s each on 8 vCPUs (AMD EPYC).", "r²SCAN+rVV10 relaxation of a capacitor in VASP, with steps from PET-MAD, 8 runs (133 to 161 atoms): 1,767 to 4,847 s each on 32 vCPUs (AMD EPYC, Intel Xeon).", "r²SCAN+rVV10 single point of a capacitor in VASP, with Bader charges by critic2 (161 atoms): 1,045 s on 32 vCPUs (AMD EPYC).", "PBEsol, LDA, RPBE single points of a capacitor in VASP (161 atoms): 980 s on 32 vCPUs (Intel Xeon).", "PBEsol single point of a capacitor in VASP (161 atoms): 803 s on 32 vCPUs (Intel Xeon).", "r²SCAN+rVV10 single point of a capacitor with spin in VASP (161 atoms): 2,473 s on 32 vCPUs (Intel Xeon).", "TASK single point of a capacitor in VASP (161 atoms): 1,468 s on 32 vCPUs (Intel Xeon).", "r²SCAN+rVV10 band edges and Berry phase of a crystal that repeats the film's middle in VASP (28 atoms): 129 s on 32 vCPUs (AMD EPYC)."]}